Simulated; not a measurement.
{"series": "CHCHN* → C2H2* + N*, on the clean faces of conductors", "what_changes": "the face", "about": "These values are gathered from the members' own records, and the series may have further members that aren't given here. A pair of members is compared in the methods that have both. The methods disagree on it if two put it in opposite orders, each by more than any stated margin, and it's otherwise too close to tell if one is within that margin. Signs are counted likewise. A percentage is null where the mean size is within the margin. Agreement between methods doesn't show that they're right.", "quantities": [{"quantity": "the reaction's energy, in eV", "methods_and_checks": ["Plane-wave PAW DFT. rev-vdW-DF2 made the structures and vibrations, from starts that learned potentials proposed, and r²SCAN+rVV10, optB88-vdW and RPBE are single points on those structures. optB88-vdW is close kin to rev-vdW-DF2, so their agreement shows little, and RPBE has no dispersion, so it binds large fragments too weakly. A star marks what is adsorbed. Each fragment is alone in its cell on a clean face, where a film that grows is crowded and rough. Energies are electronic, with no zero-point energy unless they say so. Against 9 binding energies of H, O and small molecules on Ru, Rh and Ir, derived from measurements, the mean absolute error was 0.33 eV (29% of the mean size) in rev-vdW-DF2, 0.49 (43%) in r²SCAN+rVV10, 0.33 (29%) in optB88-vdW and 0.29 (25%) in RPBE. In rev-vdW-DF2, all of them were too strong. RPBE's error is mostly that of NH₃ and two alkanes, which it binds too weakly or not at all. In rev-vdW-DF2, 7 differences between them of over 0.2 eV (0.61 on average) were 25% off, and 100% had the right sign. So rev-vdW-DF2 missed our pass mark (0.2 eV and 25%, with differences under 50% off and 85% right in sign). Trends between faces are barely tested. No measured case had a halogen, a precursor or a large ligand, or was on Mo or a compound."], "members": [{"member": "CoSi₂(110)", "rev-vdW-DF2": 0.45, "r²SCAN+rVV10": 0.27, "optB88-vdW": 0.38, "RPBE": 0.49}, {"member": "NiAl(100)", "rev-vdW-DF2": -0.23, "r²SCAN+rVV10": -0.17, "optB88-vdW": -0.3, "RPBE": -0.13}, {"member": "NiSi₂(111)", "rev-vdW-DF2": 1.12, "r²SCAN+rVV10": 1.35, "optB88-vdW": 1.03, "RPBE": 1.16}, {"member": "Ni₂Al₃(10-11)", "rev-vdW-DF2": -1.1, "r²SCAN+rVV10": -1.25, "optB88-vdW": -1.18, "RPBE": -0.97}], "agreement": {"margin": 0.05, "all methods but RPBE": {"on_each_member's_sign": {"agree": 4, "disagree": 0}, "on_each_pair's_order": {"agree": 6, "disagree": 0}}, "all methods": {"on_each_member's_sign": {"agree": 4, "disagree": 0}, "on_each_pair's_order": {"agree": 6, "disagree": 0}}, "r²SCAN+rVV10 against rev-vdW-DF2": {"on_each_member's_sign": {"agree": 4, "disagree": 0}, "on_each_pair's_order": {"agree": 6, "disagree": 0}, "mean_difference": -0.01, "mean_absolute_difference_as_percent_of_the_mean_size": 21.4, "mean_absolute_difference_in_changes_between_members_as_percent_of_their_mean_size": 19.6}, "optB88-vdW against rev-vdW-DF2": {"on_each_member's_sign": {"agree": 4, "disagree": 0}, "on_each_pair's_order": {"agree": 6, "disagree": 0}, "mean_difference": -0.0775, "mean_absolute_difference_as_percent_of_the_mean_size": 10.7, "mean_absolute_difference_in_changes_between_members_as_percent_of_their_mean_size": 1.0}, "RPBE against rev-vdW-DF2": {"on_each_member's_sign": {"agree": 4, "disagree": 0}, "on_each_pair's_order": {"agree": 6, "disagree": 0}, "mean_difference": 0.0775, "mean_absolute_difference_as_percent_of_the_mean_size": 10.7, "mean_absolute_difference_in_changes_between_members_as_percent_of_their_mean_size": 4.5}}}, {"quantity": "the barrier, as the rise from the reactants to the highest of them, the top and the products, in eV", "methods_and_checks": ["Plane-wave PAW DFT. rev-vdW-DF2 made the structures and vibrations, from starts that learned potentials proposed, and r²SCAN+rVV10, optB88-vdW and RPBE are single points on those structures. optB88-vdW is close kin to rev-vdW-DF2, so their agreement shows little, and RPBE has no dispersion, so it binds large fragments too weakly. A star marks what is adsorbed. Each fragment is alone in its cell on a clean face, where a film that grows is crowded and rough. Energies are electronic, with no zero-point energy unless they say so. Against 15 barriers of small molecules on Ru, Rh, Ir and NiAl, derived from measurements (three are those of functionals that match molecular beams, one of them RPBE), the mean absolute error was 0.41 eV (46% of the mean size) in rev-vdW-DF2, 0.50 (55%) in r²SCAN+rVV10, 0.35 (39%) in optB88-vdW and 0.16 (18%) in RPBE. On average rev-vdW-DF2 put the 7 from the gas 0.56 eV (77%) too low, the 5 splittings on the surface 0.29 eV (31%) too low and the 3 recombinations 0.28 eV (22%) too high. In rev-vdW-DF2, 29 differences between them of over 0.2 eV (0.87 on average) were 58% off, and 86% had the right sign. So rev-vdW-DF2 missed our pass mark (0.2 eV and 25%, with differences under 50% off and 85% right in sign). RPBE met it. Trends between faces are barely tested. No measured case had a halogen, a precursor or a large ligand, or was on Mo or a silicide."], "members": [{"member": "CoSi₂(110)", "rev-vdW-DF2": 1.45, "r²SCAN+rVV10": 1.36, "optB88-vdW": 1.42, "RPBE": 1.49}, {"member": "NiAl(100)", "rev-vdW-DF2": 1.75, "r²SCAN+rVV10": 1.92, "optB88-vdW": 1.69, "RPBE": 1.89}, {"member": "NiSi₂(111)", "note": "The top moves an atom of the slab by 0.87 Å, so it doesn't simply lie on the face as that was cut.", "rev-vdW-DF2": 1.94, "r²SCAN+rVV10": 2.17, "optB88-vdW": 1.86, "RPBE": 1.93}, {"member": "Ni₂Al₃(10-11)", "note": "The top moves an atom of the slab by 0.79 Å, so it doesn't simply lie on the face as that was cut. ", "rev-vdW-DF2": 1.22, "r²SCAN+rVV10": 1.31, "optB88-vdW": 1.2, "RPBE": 1.26}], "agreement": {"margin": 0.05, "all methods but RPBE": {"on_each_member's_sign": {"agree": 4, "disagree": 0}, "on_each_pair's_order": {"agree": 5, "disagree": 0, "too_close_to_tell": 1}}, "all methods": {"on_each_member's_sign": {"agree": 4, "disagree": 0}, "on_each_pair's_order": {"agree": 4, "disagree": 0, "too_close_to_tell": 2}}, "r²SCAN+rVV10 against rev-vdW-DF2": {"on_each_member's_sign": {"agree": 4, "disagree": 0}, "on_each_pair's_order": {"agree": 5, "disagree": 0, "too_close_to_tell": 1}, "mean_difference": 0.1, "mean_absolute_difference_as_percent_of_the_mean_size": 9.1, "mean_absolute_difference_in_changes_between_members_as_percent_of_their_mean_size": 42.3}, "optB88-vdW against rev-vdW-DF2": {"on_each_member's_sign": {"agree": 4, "disagree": 0}, "on_each_pair's_order": {"agree": 6, "disagree": 0}, "mean_difference": -0.0475, "mean_absolute_difference_as_percent_of_the_mean_size": 3.0, "mean_absolute_difference_in_changes_between_members_as_percent_of_their_mean_size": 8.5}, "RPBE against rev-vdW-DF2": {"on_each_member's_sign": {"agree": 4, "disagree": 0}, "on_each_pair's_order": {"agree": 5, "disagree": 0, "too_close_to_tell": 1}, "mean_difference": 0.0525, "mean_absolute_difference_as_percent_of_the_mean_size": 3.6, "mean_absolute_difference_in_changes_between_members_as_percent_of_their_mean_size": 18.3}}}]}